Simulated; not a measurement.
{"material": "amorphous Fe₆₄P₂₀Ta₁₆", "nominal_atomic_percent": {"Fe": 64.0, "P": 20.0, "Ta": 16.0}, "how_its_cells_were_made": "The learned potential PET-OMat-S 1.0 cooled 4 melts of about 100 atoms (starting temperature 2000 to 2100 K) at 22 to 23 K/ps, with its pressure corrected to DFT's, to 45% of their starting temperature, and then to 300 K in a few ps. VASP, in r²SCAN at one k-point, with collinear spin from a ferromagnetic start, then relaxed each glass's atoms and volume at 0 K. So fast a quench leaves more disorder than a real glass has, and the composition may really crystallise or unmix.", "cell": "Number 1 of 4. One cell's values scatter about the glass's.", "atoms_in_the_cell": {"Fe": 64, "P": 20, "Ta": 16}, "structure": {"method": "A learned potential's quench, relaxed in r²SCAN by VASP.", "cubic_cell_side_angstrom": 10.841, "positions_angstrom": {"Fe": [[1.36, 1.06, 6.23], [9.67, 3.35, 8.52], [0.4, 10.43, 1.61], [0.8, 0.32, 3.91], [8.85, 9.6, 1.74], [5.61, 0.29, 9.08], [9.49, 5.82, 9.04], [6.91, 0.14, 6.89], [2.47, 3.09, 10.58], [8.87, 9.25, 7.11], [6.72, 8.92, 8.6], [7.71, 7.76, 3.21], [3.24, 6.45, 8.99], [9.22, 0.88, 3.07], [7.75, 1.9, 9.54], [9.1, 3.54, 3.27], [1.07, 2.21, 8.64], [9.55, 5.9, 3.8], [0.03, 4.2, 10.49], [0.64, 6.68, 5.46], [1.22, 8.56, 3.86], [5.85, 5.82, 6.04], [0.36, 9.99, 8.24], [0.33, 2.4, 2.57], [4.01, 10.42, 0.93], [4.58, 0.57, 3.13], [6.67, 3.88, 0.71], [3.19, 4.01, 8.6], [5.3, 2.91, 9.53], [9.26, 2.83, 0.94], [9.45, 7.95, 5.18], [5.9, 1.12, 0.56], [10.31, 7.67, 2.27], [7.36, 10.17, 10.72], [2.56, 3.16, 6.4], [4.57, 7.96, 5.42], [2.31, 1.32, 1.6], [5.94, 6.49, 1.66], [10.75, 4.84, 1.99], [7.94, 6.86, 7.53], [1.8, 0.51, 10.16], [2.1, 4.0, 2.12], [6.69, 10.4, 2.56], [4.46, 4.88, 10.8], [5.05, 7.48, 7.75], [7.11, 4.36, 8.4], [10.32, 2.05, 4.82], [2.08, 5.48, 0.08], [6.84, 8.44, 6.04], [3.4, 5.55, 6.5], [3.6, 5.84, 2.15], [3.86, 4.42, 4.36], [3.53, 1.47, 8.11], [0.26, 9.64, 5.91], [9.89, 0.36, 10.44], [10.43, 7.46, 7.46], [8.1, 10.14, 4.72], [1.08, 7.47, 9.31], [2.97, 9.92, 4.96], [2.82, 6.85, 4.34], [6.91, 2.22, 2.47], [5.48, 8.77, 0.01], [4.74, 9.79, 7.08], [4.31, 0.96, 5.8]], "P": [[7.56, 2.55, 7.28], [5.24, 2.59, 4.12], [10.02, 9.56, 3.63], [0.72, 9.44, 10.4], [1.29, 6.31, 2.89], [8.12, 0.96, 1.07], [5.64, 10.01, 4.76], [8.41, 4.21, 10.18], [4.05, 7.13, 0.27], [7.42, 8.11, 0.91], [0.24, 3.09, 6.69], [2.51, 10.41, 7.23], [0.45, 2.03, 0.27], [5.09, 5.21, 8.28], [5.04, 6.37, 3.85], [7.79, 6.43, 5.17], [3.86, 1.33, 10.41], [2.53, 10.17, 2.71], [8.37, 10.56, 8.83], [10.81, 6.54, 0.21]], "Ta": [[9.26, 8.3, 9.87], [8.57, 5.84, 1.2], [6.81, 4.7, 3.57], [6.68, 6.46, 9.87], [4.56, 8.6, 2.81], [0.86, 4.39, 4.58], [7.6, 1.94, 4.89], [9.57, 1.05, 7.08], [8.95, 4.43, 6.11], [3.28, 9.27, 9.38], [2.27, 7.96, 6.92], [5.26, 3.31, 6.54], [4.45, 3.05, 1.75], [2.01, 8.13, 1.23], [2.62, 2.09, 4.05], [1.01, 5.22, 7.83]]}}, "density": {"method": "The volume that VASP's r²SCAN gave after the learned potential's quench.", "known_error": "Against 31 measured amorphous metals it was 3% high on average, and its root-mean-square error in a change was 9%.", "g_per_cm3": 9.24}}